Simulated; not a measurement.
{"formula": "Sc5Mg2", "space_group": "I4/mmm", "property": "magnetic moments under pressure", "method": {"name": "r²SCAN, from cells of slightly less and more volume with the shape and atoms relaxed, at 0 K", "program": "dft", "known_error": "In our tests of r²SCAN on three strongly magnetic metals, the net moment's fall with pressure was within 12% of the measured one in two of them, but three times too small in YFe₂, and in 29 crystals whose d ln m/d ln V was 1 or more, another meta-GGA found no magnetic order in half, and typically differed by a factor of two in the rest."}, "notes": ["The remaining notes are on the crystal's structure and ground state.", "r²SCAN can give a metal moments that are too large, or that the real one lacks, and can choose the wrong order."], "caution": "The crystal's structure or ground state is in some doubt; see the notes after the results.", "values": {"log_moment_slope_with_log_volume": 0.19, "hydrostatic_bulk_modulus_GPa": 51.0}, "structure": {"cell": {"a": 3.305, "c": 31.287}, "sites": [["Sc", "2a", 0, 0, 0], ["Sc", "4e", 0, 0, 0.1454], ["Sc", "4e", 0, 0, 0.4263], ["Mg", "4e", 0, 0, 0.2827]], "relaxed_in": "r²SCAN", "starting_structure": "a calculated one from the Alexandria database"}, "ground_state": {"method": "r²SCAN", "program": "dft", "energy_above_hull_meV_per_atom": 29, "magnetic_order": "ferrimagnetic"}, "notes_on_the_results": {"notes": ["With 2% less and more volume (steps of 0.02 in ln V), and the shape and atoms relaxed, in the same magnetic order, the pressure changes by +1.06 and −0.98 GPa, which is a bulk modulus of 51.0 GPa. Each 1% of volume changes a by 0.33% and c by 0.35%.", "The integral of the spin density's size, which is 0.54 μB per atom, changes by −0.38% when squeezed and by +0.37% when stretched, so d ln m/d ln V is 0.19. The net moment doesn't change.", "The remaining notes are on the crystal's structure and ground state.", "The crystal's relaxation moved far from the starting structure.", "In its magnetic order, a distortion shifts atoms by up to 0.07 Å, which is averaged out in the structure that is given."]}, "run_times": {"this_property": ["r²SCAN relaxation in a fixed cell, 5 runs (7 atoms, 512 k-points, spin-polarised): from 26 s (1 step) to 2.0 min (4 steps) on 16 vCPUs, summing to 4.5 min."]}}